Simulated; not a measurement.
{"formula": "Nb2VW", "space_group": "Fm-3m", "property": "plasma frequency and Fermi velocity", "method": {"name": "r²SCAN", "program": "The DFT code and BoltzTraP2 26.3.1", "known_error": "In our tests on 28 metals, its plasma frequencies missed the measured ones by 13% in the median and were mostly too high, most of all in the magnets Fe and FeSn, at 1.7 and 2.6 times the measured."}, "notes": ["BoltzTraP2 interpolated the bands from 1248 irreducible k-points. The sums over the Fermi surface are at 300 K, without spin–orbit coupling, averaged over magnetic domains. The plasma frequency is Drude's, unscreened. All electrons are taken to have one mean free path λ, which isn't calculated. Correlations that make electrons heavier are left out.", "These are the figures of the magnetic order that is given, and can change much with that order.", "The remaining notes are on the crystal's structure and ground state.", "r²SCAN can give a metal moments that are too large, or that the real one lacks, and can choose the wrong order."], "caution": "The crystal's structure or ground state is in some doubt; see the notes after the results.", "values": {"plasma_frequency_eV": 5.07, "rms_fermi_velocity_1e5_m_per_s": 4.18, "resistivity_times_mean_free_path_1e-16_ohm_m2": 9.04}, "structure": {"cell": {"a": 6.426}, "sites": [["Nb", "8c", 0.25, 0.25, 0.25], ["V", "4a", 0, 0, 0], ["W", "4b", 0.5, 0.5, 0.5]], "relaxed_in": "r²SCAN", "starting_structure": "a calculated one from the Alexandria database"}, "ground_state": {"method": "r²SCAN", "program": "dft", "energy_above_hull_meV_per_atom": 55, "magnetic_order": "antiferromagnetic"}, "notes_on_the_results": {"notes": ["On their own k-mesh, these sums have 0.94 states per eV and atom at the Fermi level.", "The remaining notes are on the crystal's structure and ground state.", "In its magnetic order, a distortion strains the crystal by up to 0.3%, which is averaged out in the structure that is given."]}, "run_times": {"this_property": ["r²SCAN single point with band energies, 8 runs (8 atoms, 864 k-points, spin-polarised): from 14 s (bands at 58 k-points) to 34 s (bands at 624 k-points) on 16 vCPUs (AMD EPYC), summing to 3.1 min.", "BoltzTraP2, band interpolation and Boltzmann transport, 4 runs (8 atoms, 14 bands): from 8 s (58 irreducible k-points) to 20 s (1,248 irreducible k-points) on 4 vCPUs (AMD EPYC), summing to 49 s.", "Together these used 54 vCPU-minutes."]}}